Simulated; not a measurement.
{"formula": "La3Rh9P2", "space_group": "P-3m1", "property": "orbital make-up of the electronic states", "method": {"name": "r²SCAN, with Löwdin's projections of the states", "program": "our DFT code", "known_error": "In our tests on 61 crystals, our DFT code and VASP agreed within 0.05 eV on a centre and 1 point on a share nine times in ten, but another choice of orbitals often changes a share by 10 to 60% of itself, and typically moves a centre by 0.1 eV, or by 0.3 for an early metal's d and 0.7 for a metal's p."}, "notes": ["Our DFT code projects the states on free atoms' orbitals, made orthogonal by Löwdin's method, and our own script averages over energy, so counts and shares are approximate.", "A shell's centre is the mean energy of the middle 80% of its filled states, over all its element's atoms, and its marks are the means around their 10% and 90% points. Its count includes its share of the bonds, so a formally empty shell has one too.", "Energies are from the Fermi level, and states are counted down to −12 eV, or −17 for La 5d and P 3p. A shell may have gaps between its marks, so its centre is a mean and needn't be a level. Weight in a distant band can pull a mark far out, and the centre too.", "Densities of states are of both spins, and are converged to about 5%, except beside narrow peaks and in dips. Those at the Fermi level are averaged over about 0.1 eV, so beside a steep edge they take in its tail.", "The rest of the states lies in shells that aren't named, such as most elements' outer s, or in no orbital, as between the atoms. Most metals' empty p shells aren't projected on, so their neighbours' counts and shares take in part of that weight.", "The d shell of La is wide enough to take in part of the neighbours' states, so its weight in the filled states and at the Fermi level can be too high.", "The f shell of La is empty in the free atom, so its count is mixed in from other states, and its weight in the filled states and at the Fermi level depends much on the projection."], "caution": "The crystal's structure or ground state is in some doubt; see the notes after the results.", "values": {"filled_shells": {"La 5d": {"electrons_per_atom": 2.1, "centre_eV": -2.61, "lower_mark_eV": -4.9, "upper_mark_eV": -0.9}, "La 4f": {"electrons_per_atom": 0.2, "centre_eV": -1.95, "lower_mark_eV": -3.7, "upper_mark_eV": -0.7}, "Rh 4d": {"electrons_per_atom": 8.3, "centre_eV": -2.28, "lower_mark_eV": -4.3, "upper_mark_eV": -0.7}, "P 3p": {"electrons_per_atom": 3.3, "centre_eV": -5.42, "lower_mark_eV": -6.6, "upper_mark_eV": -1.8}}, "states_at_the_fermi_level_per_eV_per_atom": 0.59, "mean_states_per_eV_per_atom_in_ranges_from_the_fermi_level": {"−1.5 to 0 eV": 1.22, "−0.3 to 0 eV": 0.85, "0 to 0.3 eV": 0.38, "0 to 1.5 eV": 0.39}, "shares_at_the_fermi_level_percent": {"Rh 4d": 89, "La 5d": 3, "P 3p": 2, "La 4f": 1, "the rest": 5}, "states_at_the_fermi_level_per_eV_per_atom_of_its_element": {"La 5d": 0.084, "La 4f": 0.014, "Rh 4d": 0.82, "P 3p": 0.062}}, "structure": {"cell": {"a": 6.157, "c": 7.406}, "sites": [["La", "1a", 0, 0, 0], ["La", "2d", "1/3", "2/3", 0.337], ["Rh", "3e", 0.5, 0, 0], ["Rh", "6i", 0.1504, 0.8496, 0.655], ["P", "2d", "1/3", "2/3", 0.7972]], "relaxed_in": "r²SCAN", "starting_structure": "a calculated one from the Alexandria database"}, "ground_state": {"method": "r²SCAN", "program": "our DFT code", "energy_above_hull_meV_per_atom": 12, "magnetic_order": "ferromagnetic", "kind_of_order_is_decided_in_this_method": false}, "notes_on_the_results": {"notes": ["Within 1.5 eV of the Fermi level the density of states, per eV and atom and averaged over about 0.1 eV, is highest (2.51) at −1.35 eV. Within 1.5 eV of the Fermi level it is lowest (0.092) at +0.45 eV.", "The remaining notes are on the crystal's structure and ground state.", "The magnetic order is undecided, since the lowest states are too close to rank with confidence. DFT often gives a metal weak moments that the real one lacks, so this one's may not be real."]}, "run_times": {"this_property": ["Our DFT code, r²SCAN single point with density of states (14 atoms, 245 k-points, 1,521-point k-mesh for the density of states, spin-polarised): 77 s on 16 vCPUs (AMD EPYC)."]}}